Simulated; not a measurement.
{"formula": "SbSiTe3", "space_group": "R-3", "property": "point defect", "of": {"defect": "F on Te's site"}, "method": {"name": "r²SCAN+rVV10 supercell at one k-point, searched from several starting structures in PBEsol, corrected for its size, and set against HSE06's band edges", "program": "VASP 6.6.1, with our DFT code for the band edges and the permittivity, and pydefect 0.10.1 for the correction", "known_error": "Twenty donors' levels were 0.15 eV from measured ones on average, but the seven deeper than 0.1 eV were 0.4 off and the worst 1.4; formation energies were 0.5 eV off for Schottky and Frenkel pairs, nearly all in halides, and a like calculation of neutral oxygen vacancies was 0.8 eV off."}, "notes": ["Charges from +1 to −1 were calculated, in a supercell of 50 atoms whose images lie 11.0 Å apart. There, at one mean-value k-point, away from Γ, VASP relaxed eight defect structures with PBEsol, and then, with r²SCAN+rVV10, the best at each charge that the defect held. A relaxation stops, often at its first step in the second functional, once it is predicted to gain under 4 meV more in the first or 8 meV in the second, and that gain is counted. One that runs out of steps may have up to 50 meV left. The size correction (after Kumagai and Oba) uses a static permittivity of 11 to 45 by axis.", "F₂ is taken as no richer than at 1000 K and 1 bar, and all else is at 0 K.", "Only the nearest neighbours are listed, so longer bonds may be left out.", "The remaining notes are on the crystal's structure and ground state.", "Without spin–orbit coupling, a narrow gap in r²SCAN+rVV10 of a compound of Sb, Te, Hg or Tl can be too wide as well as too narrow.", "With spin–orbit coupling a gap in r²SCAN+rVV10 is usually too narrow, so it needn't be nearer the real one than the gap without."], "caution": "Some of these results are doubtful; see the notes after them.", "structure": {"cell": {"a": 7.204, "c": 21.642}, "sites": [["Sb", "6c", 0, 0, 0.1666], ["Si", "6c", 0, 0, 0.4468], ["Te", "18f", -0.0001, 0.3321, 0.5904]], "relaxed_in": "r²SCAN+rVV10", "starting_structure": "a calculated one from the Open Quantum Materials Database"}, "values": {"host_band_gap_eV": 0.92, "stable_charges": [1, 0], "transition_levels": [{"charges": "+1/0", "above_valence_band_eV": 0.48, "below_conduction_band_eV": 0.44}], "formation_energy_with_fermi_level_at_valence_band_top_eV": {"+1": 0.92, "0": 1.4, "-1": 2.68}, "formation_energy_with_fermi_level_in_mid_gap_eV": 1.38, "growth_for_these_energies": {"favours_the_defect": "most", "chemical_potentials_from_elements_at_0_K_eV": {"F": -4.25, "Te": -0.23}, "in_equilibrium_with": ["elemental Sb", "elemental Si", "solid SiF₄ from the Materials Project"]}, "unpaired_electrons": {"+1": 0, "0": 1}}, "ground_state": {"method": "r²SCAN+rVV10", "program": "our DFT code", "energy_above_hull_meV_per_atom": 0, "magnetic_order": "none"}, "notes_on_the_results": {"notes": ["Aligned by the mean electrostatic potential, HSE06's valence-band top lies 0.14 eV below r²SCAN+rVV10's, and its conduction-band bottom 0.08 eV above r²SCAN+rVV10's, whose gap is 0.71 eV with the supercell's settings. These values leave out spin–orbit coupling, which narrows the ground state's gap by 0.22 eV. Unless it is said below, a deep level stays put while those edges move, so its depth changes by that edge's shift.", "No negative state was found to be stable in the gap (though the crossing (0/−1) lies only 0.36 eV inside the conduction band).", "At a charge of +1, it has 1 Si at 1.64 Å, where Te had 1 Si at 2.52 Å, and lies 1.0 Å off the site. At a charge of 0, with one unpaired electron and 74% of the atoms' spin on two Sb and two Te, it has 1 Si at 1.63 Å, where Te had 1 Si at 2.52 Å, and lies 1.0 Å off the site.", "At a charge of −1 it or the atoms near it can rearrange, but the best such structure that was found misses being stable by 0.36 eV where it comes nearest: it has 2 Sb at 2.20 to 2.39 Å, where Te had 1 Si at 2.52 Å (of which 1 Si is now 2.88 Å away), and lies 1.4 Å off the site.", "At a charge of 0 the defect can capture a hole from the valence-band top, which frees 0.48 eV. Its luminescence isn't settled, since with the atoms held the charge of +1 didn't stay on the defect, so these numbers are only for information. The atoms then move, by 7.1 amu^½ Å in mass-weighted distance, and give 0.42 eV to phonons, so the emission peaks at 0.06 eV. Of that relaxation, 0.04 eV is the correction for the cell's size, mostly for the ions' polarisation beyond it. The motion and its forces are only those within the cell. By the forces that set off that motion, the phonons' mean energy is 10 meV, and so the Huang–Rhys factor is 41. That makes the band 0.16 eV wide at half its height in the cold, and 0.35 eV at 300 K. The two states' parabolas cross 0.00 eV up, which is the classical barrier to capture without light. Any error in HSE06's gap passes into these energies."]}, "run_times": {"this_property": ["Our DFT code, r²SCAN single point, 2 runs (10 atoms): 11 s (32 k-points) and 14 s (5×5×5 k-mesh) on 4 vCPUs (Intel Xeon).", "Our DFT code, r²SCAN single point with band energies, 5 runs (10 atoms): from 12 s (4×4×4 k-mesh, bands at 4 k-points) to 41 s (81 k-points, bands at 90 k-points) on 4 vCPUs (Intel Xeon), summing to 1.7 min.", "Our DFT code, HSE06 single point with band energies (10 atoms, 4×4×4 k-mesh, bands at 2 k-points): 79 s on 16 vCPUs (AMD EPYC).", "Our DFT code, r²SCAN DFPT Γ-point phonons, permittivity and Born charges with their ground state (10 atoms, 5×5×5 k-mesh, further k-points of its own for the field's response): 8.8 min on 4 vCPUs (Intel Xeon 6975P-C).", "pydefect, finite-size charge corrections, 10 runs: 2 s each on 4 vCPUs (AMD EPYC), summing to 20 s.", "Its runs, timed or not, include those on the perfect crystal, and any on an element, but not those behind its hull of competing phases."]}}